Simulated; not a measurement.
{"material": "amorphous Ge₃₆Te₄₂Se₂₂", "nominal_atomic_percent": {"Ge": 36.0, "Se": 22.0, "Te": 42.0}, "how_its_cells_were_made": "A learned potential (a NEP) cooled 6 melts of about 100 atoms (starting temperature 1200 K) at 0.7 K/ps, under 0.3 GPa, and another, PET-MAD, annealed them. VASP, in r²SCAN+rVV10 without spin, then relaxed each glass's atoms and volume at 0 K. The melts were cooled under a load, which was chosen to bring six trial glasses near their measured densities. So fast a quench leaves more disorder than a real glass has, and the composition may really crystallise or unmix.", "cell": "Number 5 of 6. One cell's values scatter about the glass's.", "atoms_in_the_cell": {"Ge": 36, "Se": 22, "Te": 42}, "structure": {"method": "A learned potential's quench, last relaxed in r²SCAN+rVV10 by our DFT code.", "cubic_cell_side_angstrom": 14.729, "positions_angstrom": {"Ge": [[12.93, 3.16, 5.16], [7.42, 8.06, 13.96], [7.67, 11.34, 3.62], [7.52, 3.96, 9.77], [14.61, 14.31, 13.99], [3.06, 9.85, 5.4], [4.34, 11.23, 8.81], [13.42, 7.78, 14.68], [1.02, 11.2, 10.37], [11.24, 12.23, 8.35], [7.39, 7.87, 4.92], [12.98, 12.48, 10.04], [10.57, 9.47, 1.1], [10.71, 9.43, 5.14], [3.32, 13.68, 12.01], [6.27, 3.82, 6.68], [11.22, 3.55, 11.42], [3.21, 6.78, 13.99], [12.65, 7.24, 3.19], [4.79, 8.69, 1.98], [9.58, 5.66, 6.53], [10.05, 14.43, 11.04], [14.56, 9.3, 5.77], [7.9, 11.66, 9.61], [9.01, 2.52, 4.08], [13.25, 4.05, 9.04], [1.46, 7.99, 2.47], [1.9, 5.22, 10.71], [4.85, 7.05, 7.77], [8.42, 14.44, 1.92], [5.28, 4.53, 10.9], [3.71, 14.62, 1.2], [11.92, 1.25, 1.8], [0.63, 1.16, 3.03], [8.18, 4.9, 13.37], [2.96, 2.76, 13.67]], "Se": [[10.95, 4.76, 9.37], [5.18, 3.34, 13.0], [7.11, 5.87, 8.06], [12.11, 13.63, 11.94], [9.56, 3.13, 6.29], [0.41, 13.34, 9.49], [9.13, 9.74, 13.98], [10.09, 10.93, 2.99], [13.39, 2.71, 11.04], [7.14, 12.47, 1.46], [13.59, 10.25, 10.69], [9.01, 0.12, 4.21], [6.44, 2.18, 8.53], [8.5, 9.28, 6.41], [8.6, 5.96, 4.33], [5.16, 7.28, 5.27], [3.25, 10.25, 2.88], [10.63, 7.21, 1.88], [7.11, 8.98, 2.71], [12.66, 10.15, 0.22], [13.97, 2.55, 7.37], [7.58, 6.21, 0.65]], "Te": [[11.54, 11.94, 5.85], [7.19, 1.8, 0.92], [12.9, 0.51, 4.14], [3.94, 6.83, 10.92], [6.65, 3.22, 3.2], [2.33, 9.56, 8.85], [4.01, 1.46, 4.8], [0.95, 11.64, 5.71], [10.61, 14.09, 0.57], [0.6, 3.88, 4.06], [11.08, 5.1, 13.54], [1.25, 4.74, 13.3], [12.66, 8.33, 7.36], [12.19, 7.28, 12.36], [14.38, 5.61, 1.98], [3.72, 6.29, 2.07], [5.06, 14.06, 3.38], [5.15, 14.17, 13.77], [7.37, 13.12, 7.49], [13.81, 2.02, 0.21], [1.57, 0.95, 12.23], [3.5, 4.62, 7.18], [10.07, 10.24, 9.55], [4.1, 13.75, 9.54], [5.11, 9.36, 14.2], [6.1, 9.92, 10.22], [1.55, 0.46, 5.55], [1.45, 13.34, 1.29], [0.05, 6.24, 9.22], [13.63, 9.66, 3.38], [10.64, 3.47, 2.27], [9.3, 1.94, 12.09], [1.2, 8.62, 14.17], [8.0, 13.04, 11.79], [3.14, 2.46, 1.52], [7.72, 6.94, 11.64], [1.64, 7.46, 5.39], [2.12, 11.52, 12.7], [3.28, 3.17, 9.54], [10.16, 14.6, 8.47], [5.34, 11.44, 6.43], [12.45, 6.08, 5.64]]}}, "density": {"method": "The volume that VASP's r²SCAN+rVV10 gave after the learned potential's quench.", "known_error": "It was about 4% under the measured density in 32 chalcogenide glasses and films.", "g_per_cm3": 5.05}, "thermal_conductivity": {"method": "Calculated by the harmonic theory of Allen and Feldman, in r²SCAN+rVV10 without spin, by our plane-wave PAW DFT code. That relaxed the cell's atoms again at its volume, to 0.003 eV/Å, and found its force constants by perturbation theory, at 300 eV and Γ. They were interpolated to 4×4×4 wavevectors, with the long-ranged forces of the Born charges. A mode's diffusivity sums its couplings to the others by the heat flux, and we gave that sum's delta function a Gaussian's standard deviation of 0.33 meV, which is four spacings of the lower half of the modes. The modes have Bose–Einstein statistics, and the structure is frozen at every temperature. Anharmonicity, the long free paths of sound waves, any electrons' heat and a film's interfaces are left out.", "known_error": "It usually reads low, and it failed its check on changes. For about 35 chalcogenide glasses and films at room temperature, it gave a median of about 0.75 of the measured value, and 0.6 to 1.15 for eight in ten. Most bulk selenides read about 0.7, as did Ge₂Sb₂Te₅, the best-measured film, while one laboratory's films and two Te-rich glasses mostly read high. It followed the changes among bulk Ge–Ga–Se glasses, but among like tellurides it did worse than assuming none. Other temperatures are unchecked, and many such glasses soften or crystallise below 600 K.", "at_300_k_w_per_m_k": 0.133, "along_x_y_and_z_at_300_k_w_per_m_k": [0.172, 0.1, 0.127], "by_temperature_w_per_m_k": {"100 K": 0.123, "150 K": 0.129, "200 K": 0.131, "250 K": 0.132, "300 K": 0.133, "400 K": 0.134, "500 K": 0.134, "600 K": 0.134}}, "dielectric_response": {"method": "Perturbation theory in r²SCAN+rVV10 by our DFT code, on one shifted k-point, with the ions' part from the harmonic modes at Γ. One soft mode can dominate that part in a cell.", "known_error": "These weren't checked against measurements, and defect levels in a quenched cell's gap can inflate them. In 99 chalcogenide cells the electronic constant was a median 6% above that of a method in VASP, and the static one 9%. In this cell, the program warned that the k-points may be too few for this response.", "electronic_dielectric_constant": 11.6, "static_dielectric_constant": 18.7, "mean_born_charges_e": {"Ge": 2.26, "Se": -1.84, "Te": -0.98}}, "run_times": ["r²SCAN+rVV10 relaxation, perturbation theory with a field and Allen–Feldman sums in our DFT code (100 atoms): 1,251 s on 16 vCPUs (AMD EPYC)."]}